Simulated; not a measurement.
{"formula": "ZrPtGa", "space_group": "P-62c", "property": "orbital make-up of the electronic states", "method": {"name": "r²SCAN, with Löwdin's projections of the states", "program": "our DFT code", "known_error": "In our tests on 61 crystals, our DFT code and VASP agreed within 0.05 eV on a centre and 1 point on a share nine times in ten, but another choice of orbitals often changes a share by 10 to 60% of itself, and typically moves a centre by 0.1 eV, or by 0.3 for an early metal's d and 0.7 for a metal's p."}, "notes": ["Our DFT code projects the states on free atoms' orbitals, made orthogonal by Löwdin's method, and our own script averages over energy, so counts and shares are approximate.", "A shell's centre is the mean energy of the middle 80% of its filled states, over all its element's atoms, and its marks are the means around their 10% and 90% points. Its count includes its share of the bonds, so a formally empty shell has one too.", "Energies are from the Fermi level, and states are counted down to −12 eV, or −17 for Zr 4d, Ga 4s and Ga 4p. A shell may have gaps between its marks, so its centre is a mean and needn't be a level. Weight in a distant band can pull a mark far out, and the centre too.", "Densities of states are of both spins, and are converged to about 5%, except beside narrow peaks and in dips. Those at the Fermi level are averaged over about 0.1 eV, so beside a steep edge they take in its tail.", "The rest of the states lies in shells that aren't named, such as most elements' outer s, or in no orbital, as between the atoms. Most metals' empty p shells aren't projected on, so their neighbours' counts and shares take in part of that weight.", "These states are calculated without spin–orbit coupling, which would split Pt 5d."], "structure": {"cell": {"a": 7.156, "c": 7.122}, "sites": [["Zr", "6h", 0.0219, 0.4087, 0.25], ["Pt", "2b", 0, 0, 0.25], ["Pt", "4f", "1/3", "2/3", 0.5316], ["Ga", "6g", 0.7332, 0, 0]], "relaxed_in": "r²SCAN", "starting_structure": "a calculated one from the Materials Project"}, "values": {"filled_shells": {"Zr 4d": {"electrons_per_atom": 2.9, "centre_eV": -2.74, "lower_mark_eV": -6.2, "upper_mark_eV": -0.4}, "Pt 5d": {"electrons_per_atom": 8.8, "centre_eV": -4.18, "lower_mark_eV": -5.5, "upper_mark_eV": -2.6}, "Ga 4s": {"electrons_per_atom": 1.2, "centre_eV": -7.07, "lower_mark_eV": -9.2, "upper_mark_eV": -2.3}, "Ga 4p": {"electrons_per_atom": 2.4, "centre_eV": -3.22, "lower_mark_eV": -6.6, "upper_mark_eV": -0.6}}, "states_at_the_fermi_level_per_eV_per_atom": 0.36, "mean_states_per_eV_per_atom_in_ranges_from_the_fermi_level": {"−1.5 to 0 eV": 0.56, "−0.3 to 0 eV": 0.41, "0 to 0.3 eV": 0.25, "0 to 1.5 eV": 0.53}, "shares_at_the_fermi_level_percent": {"Zr 4d": 56, "Ga 4p": 16, "Pt 5d": 14, "Ga 4s": 2, "the rest": 12}, "states_at_the_fermi_level_per_eV_per_atom_of_its_element": {"Zr 4d": 0.61, "Pt 5d": 0.16, "Ga 4s": 0.017, "Ga 4p": 0.18}}, "ground_state": {"method": "r²SCAN", "program": "our DFT code", "energy_above_hull_meV_per_atom": 0, "magnetic_order": "none"}, "notes_on_the_results": {"notes": ["Within 1.5 eV of the Fermi level the density of states, per eV and atom and averaged over about 0.1 eV, is highest (0.92) at +1.20 eV. Within 1.5 eV of the Fermi level it is lowest (0.12) at +0.30 eV.", "The remaining notes are on the crystal's structure and ground state.", "Spin–orbit coupling takes the ground state's density of states at the Fermi level from 0.36 to 0.27 per eV per atom."]}, "run_times": {"this_property": ["Our DFT code, r²SCAN single point with density of states (18 atoms, 180 k-points, 1,089-point k-mesh for the density of states): 50 s on 16 vCPUs (AMD EPYC)."]}}